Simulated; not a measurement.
{"formula": "Cu10Hg3Zn2Sn5S20", "space_group": "C2", "property": "surface energy and band edges", "of": {"face": "(0 0 1)", "termination": "half a plane of Hg, with S at 0.60 Å, Cu at 1.24 Å, S at 2.02 Å, Sn at 2.53 Å, S at 3.00 Å, Cu at 3.77 Å, S at 4.44 Å, Hg at 5.03 Å, S at 5.62 Å, Cu at 6.29 Å, S at 7.01 Å, Sn at 7.55 Å and S at 8.11 Å beneath it as cut"}, "method": {"name": "r²SCAN on a slab, with HSE06 for the band edges that are marked so", "program": "dft", "known_error": "In our tests on ten faces, ionisation energies were on average 0.4 eV off in HSE06 and 0.8 in r²SCAN, and up to 1.1 and 1.7 too low (MgO), and seven faces' affinities 0.3 and 0.4 eV off on average, and up to 0.9 and 1.2; the surface energy is untested."}, "notes": ["The cut leaves half of one plane on each side, and a face that ends in a whole plane can have very different values.", "The slab is bare and stoichiometric. A learned potential (PET-OMat) chose its cut and starting positions, from which r²SCAN relaxed it, with its middle held. A reconstruction may have been missed.", "The values leave out spin–orbit coupling.", "The remaining notes are on the crystal's structure and ground state.", "r²SCAN puts Cu's and Ag's filled d levels too high, so such a compound's gap is typically 0.6 to 1.1 eV too narrow, and can close."], "caution": "Some of these results are doubtful; see the notes after them.", "structure": {"cell": {"a": 12.218, "b": 5.508, "c": 24.617, "beta": 90.49}, "sites": [["Cu", "4c", -0.0058, 0, 0.2557], ["Cu", "4c", 0.105, 0.5008, 0.6449], ["Cu", "4c", 0.0957, 0.5053, 0.1529], ["Cu", "4c", 0.1979, 0.0042, 0.0504], ["Cu", "4c", 0.202, -0.0039, 0.5485], ["Hg", "2a", 0, 0.5002, 0], ["Hg", "4c", 0.2081, 0.5016, 0.7958], ["Zn", "4c", 0.0949, -0.0017, 0.4031], ["Sn", "2b", 0, 0.4981, 0.5], ["Sn", "4c", 0.1031, 0.0024, 0.8974], ["Sn", "4c", 0.1915, 0.5002, 0.3067], ["S", "4c", 0.0408, 0.7631, 0.8196], ["S", "4c", 0.0352, 0.7576, 0.3295], ["S", "4c", 0.0581, 0.2393, 0.5754], ["S", "4c", 0.0584, 0.2447, 0.0822], ["S", "4c", 0.1274, 0.2681, 0.2284], ["S", "4c", 0.1469, 0.2398, 0.7151], ["S", "4c", 0.1564, 0.7521, 0.4755], ["S", "4c", 0.1652, 0.7648, 0.9755], ["S", "4c", 0.2351, 0.7461, 0.1217], ["S", "4c", 0.2512, 0.7362, 0.6183]], "relaxed_in": "r²SCAN", "starting_structure": "a calculated one from the Materials Project", "slab": {"atoms": 160, "thickness_A": 49.2, "surface_cell": {"a": 5.51, "b": 12.22, "gamma": 90.0}}}, "values": {"surface_energy_J_per_m2": 0.48, "ionisation_energy_eV": 5.01, "electron_affinity_eV": 4.89, "ionisation_energy_hse06_eV": 5.54, "electron_affinity_hse06_eV": 4.68, "gap_at_face_eV": 0.12, "tensile_surface_stress_averaged_over_directions_N_per_m": -0.1, "outer_atoms_move_out_from_slab_middle_A": {"Hg": -0.95}}, "ground_state": {"method": "r²SCAN", "program": "dft", "energy_above_hull_meV_per_atom": 8, "magnetic_order": "none"}, "notes_on_the_results": {"notes": ["Those differ slightly, which adds to the error of any difference between the runs, and can by itself fail a check.", "Relaxing moves Hg atoms by up to 1.0 Å, so the values are of a face that has rearranged, and may no longer end as it was cut.", "The cut breaks 5.9 Cu–S (2.30 Å) and 5.9 Hg–S (2.56 to 2.57 Å) bonds per nm², for the two new faces together.", "Another cut of this face gives 0.54 J/m², as the mean of its two sides.", "Another cut of this face gives 0.44 J/m², as the mean of its two sides.", "The remaining notes are on the crystal's structure and ground state.", "The ground state's band edges weren't searched for again with spin–orbit coupling, so its gap with that may be too wide."]}, "run_times": {"this_property": ["The learned potential PET-OMat, first guess at the structure, which DFT may not use (40 atoms): 13 s on 4 vCPUs (AMD EPYC).", "The learned potential PET-OMat, screening and relaxations of candidate slabs, 8 runs: from 8 s (at most 128 atoms) to 8.0 min (at most 128 atoms, 13 faces) on 16 vCPUs, summing to 23 min.", "r²SCAN single point, 38 runs: from 36 s (40 atoms, 55 k-points) to 17 min (120 atoms, 30 k-points, cell with vacuum) on 16 vCPUs, summing to 3.6 h.", "r²SCAN single point, 12 runs (cell with vacuum): from 11 min (240 atoms, 6 k-points) to 26 min (240 atoms, 18 k-points) on 32 vCPUs (Intel Xeon), summing to 3.5 h.", "r²SCAN single point, 3 runs (40 atoms): from 11 s (306 k-points) to 12 s (378 k-points) on one H100 GPU, summing to 35 s.", "r²SCAN single point, 3 runs: from 2.3 min (80 atoms, 36 k-points) to 11 min (120 atoms, 18 k-points, cell with vacuum) on 16 vCPUs (AMD EPYC), summing to 20 min.", "r²SCAN single point (80 atoms, 18 k-points, cell with vacuum): 7.6 min on 4 vCPUs (AMD EPYC).", "r²SCAN relaxation in a fixed cell, 3 runs (cell with vacuum, 5 steps): from 2.2 min (80 atoms, 8 k-points) to 17 min (120 atoms, 12 k-points) on 16 vCPUs, summing to 23 min.", "r²SCAN relaxation in a fixed cell, 2 runs (200 atoms, 12 k-points, cell with vacuum): 13 min (6 steps) and 17 min (7 steps) on 32 vCPUs (Intel Xeon).", "r²SCAN relaxation in a fixed cell, 16 runs (cell with vacuum): from 60 s (40 atoms, 16 k-points, 5 steps) to 17 min (120 atoms, 14 k-points, 6 steps) on 16 vCPUs, summing to 1.9 h.", "HSE06 single point with band energies (40 atoms, 15 k-points, bands at 1 k-point): 2.1 min on 32 vCPUs (Intel Xeon).", "HSE06 single point (40 atoms, 15 k-points): 3.8 min on 32 vCPUs (AMD EPYC).", "HSE06 single point with band energies (40 atoms, 15 k-points, bands at 5 k-points): 1.8 min on 32 vCPUs (AMD EPYC).", "r²SCAN single point with band energies, 5 runs: from 31 s (40 atoms, 25 k-points, bands at 1 k-point) to 21 min (160 atoms, 18 k-points, bands at 18 k-points, cell with vacuum) on 16 vCPUs (Intel Xeon), summing to 52 min.", "HSE06 single point, 6 runs (cell with vacuum): from 3.3 min (40 atoms, 12 k-points) to 14 min (80 atoms, 4 k-points) on 16 vCPUs, summing to 54 min.", "Together these used 268 vCPU-hours and 35 s of an H100.", "These runs were for 12 cuts of its faces together."]}}